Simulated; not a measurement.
{"formula": "Fe5B2P", "space_group": "I4/mcm", "property": "magnetocrystalline anisotropy and orbital moments", "method": {"name": "r²SCAN with spin–orbit coupling, in the projected form, by second variation, summed by tetrahedra, without the spins' canting", "program": "dft", "known_error": "On 20 ferromagnetic metals in our tests, given their measured structures and orders, it had the measured easy direction for 16 and the anisotropy constant within a factor of two for 10, but another order can reverse its sign. r²SCAN has no unique form for spins that can tilt. On 60 random magnets with small cells, in the DFT code but with smearing, older PAW data and coarser k-meshes, the spin–orbit part in its multicollinear form, which we trust less, differed from the projected form's by a median of 21%, and had the other sign for 6."}, "notes": ["The anisotropy is for 0 K, and includes the dipolar energy. We haven't tested the orbital moments against measurements.", "An element's sites are numbered as they come in the structure.", "The remaining notes are on the crystal's structure and ground state.", "r²SCAN can give a metal moments that are too large, or that the real one lacks, and can choose the wrong order."], "structure": {"cell": {"a": 5.491, "c": 10.279}, "sites": [["Fe", "4c", 0, 0, 0], ["Fe", "16l", 0.1705, 0.6705, 0.1389], ["B", "8h", 0.3837, 0.8837, 0], ["P", "4a", 0, 0, 0.25]], "relaxed_in": "r²SCAN", "starting_structure": "a measured one from the Crystallography Open Database"}, "values": {"anisotropy_constant_MJ_per_m3": -0.073, "anisotropy_energy_meV_per_magnetic_atom": -0.0071, "easy_plane_at_right_angles_to": "c", "direction_is_clear_of_the_k_point_error": true, "field_that_turns_it_out_of_the_plane_T": 0.11, "spin_magnetisation_T": 1.66, "orbital_moments_μB": {"spins along c": {"Fe1": 0.046, "Fe2": 0.045, "B": -0.002, "P": -0.003}, "spins along a": {"Fe1": 0.045, "Fe2": 0.039, "B": -0.003, "P": -0.001}}}, "measured": ["The measured direction of the moments is along c, at 2 K, by magnetometry, on a single crystal (Lamichhane et al., arXiv:1508.05629, 2015).", "The measured magnetocrystalline anisotropy constant is 0.38 MJ/m³, at room temperature, on a single crystal (quoted by McGuire and Parker, arXiv:1509.02544, 2015).", "A measured direction is that of the real order, which may not be the calculated one, and can change with temperature.", "Measured: saturation moment per atom 1 μB (tetragonal Cr5B3 type, ceramic, 5 K, SQUID magnetometry)."], "ground_state": {"method": "r²SCAN", "program": "dft", "energy_above_hull_meV_per_atom": 0, "magnetic_order": "ferromagnetic"}, "notes_on_the_results": {"notes": ["Spin–orbit coupling is added to the collinear state by second variation. In r²SCAN the spin moments within atomic spheres are Fe1 2.58, Fe2 2.21, B −0.09, P −0.05 μB.", "The spins lie in the plane at right angles to c. Along c they cost 0.0071 meV per magnetic atom more, so K = −0.073 MJ/m³, to within about 0.024 from the k-points and how they are summed.", "In meV per magnetic atom, the energy along a less that along c is made of −0.0037 from spin–orbit coupling in second variation with smearing, −0.0033 from removing the smearing and +0.0000 from the dipolar fields between the atoms (without a sample's shape). Half the change in each element's spin–orbit energy is Fe −0.0043, B −0.0001, P +0.0003. That splits what two elements cause together equally between them, and would add up to the first part if second order were exact. The shares leave out what removing the smearing adds, so they are at best a rough guide to which element causes the anisotropy.", "Orbital moments are means over a site's atoms, projected on orthogonalised (Löwdin) atomic orbitals, in second variation, and positive where parallel to the atom's spin.", "As a magnet it has no easy axis, and so no magnetic hardness.", "The dipolar part is summed over the spin density of the run without spin–orbit coupling. It leaves out each atom's field on itself, taking an atom to be all the points that lie nearest to it. With touching spheres as the atoms, it would be +0.0002 meV per magnetic atom, in place of +0.0000.", "In its projected form, r²SCAN sees the spin density only along the direction that is being tested, so a tilt of the spins away from that direction has no exchange field. Symmetry lets the spins cant when they lie along some of these directions. The projected form leaves out the energy of that canting, which can exceed the whole anisotropy, and reverse its sign.", "The finest k-mesh has 1,960 points. The directions' energies are summed on it by tetrahedra, which have no smearing but converge more slowly with the k-mesh. The density, the spin and orbital moments and the elements' shares have a Gaussian smearing of 0.1 eV. The PAW data and the cutoff, of 561 eV, are the defaults of the DFT code."]}, "run_times": {"this_property": ["r²SCAN single point (16 atoms, 245 k-points, spin-polarised): 37 s on 4 vCPUs (Intel Xeon).", "NumPy and SciPy, dipolar sum over the spin density: 16 s on 4 vCPUs (Intel Xeon).", "r²SCAN single point with force-theorem magnetic anisotropy, continued from the converged state (16 atoms, 245 k-points, 1,960-point k-mesh for the non-self-consistent bands, spin-polarised): 9.0 min on 4 vCPUs (Intel Xeon).", "Together these used 39 vCPU-minutes."]}}